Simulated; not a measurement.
{"formula": "Bi3AsS6", "space_group": "P2_1/m", "property": "band gap", "method": {"name": "HSE06, without phonons or spin–orbit coupling, but for the values that name the coupling", "program": "dft", "known_error": "In our tests on 150 semiconductors to which it gave 1 to 4 eV, HSE06 missed the measured gap by 0.3 eV on average, and was up to about 1 eV too narrow in ionic ones."}, "notes": ["HSE06's band edges were sought on its k-mesh, at points where the ground state's bands lie at or near their edges, and where its own levels pointed to a narrower gap. So a place that symmetry doesn't fix is usually taken from those bands, and is only rough.", "The change that spin–orbit coupling makes to the gap is from HSE06 made self-consistent with it.", "In our tests on 16 gaps under 4 eV, HSE06 with the coupling was 0.2 eV narrower than measured on average, and it can be 1 eV narrower in an ionic crystal.", "Coordinates of k are in the reciprocal axes of the conventional cell.", "The remaining notes are on the crystal's structure and ground state.", "The ground state's two gaps alone don't show whether spin–orbit coupling has inverted the bands."], "values": {"band_gap_eV": 1.06, "gap_type": "indirect", "valence_top_at": "near k = (0.52, 0.16, −0.3)", "conduction_bottom_at": "Γ", "least_direct_gap_eV": 1.18, "least_direct_gap_at": "near k = (0.18, 0, 0.03)", "band_gap_with_spin_orbit_eV": 0.96, "least_direct_gap_with_spin_orbit_eV": 1.04}, "structure": {"cell": {"a": 11.838, "b": 3.875, "c": 11.789, "beta": 108.04}, "sites": [["Bi", "2e", 0.0411, 0.25, 0.3344], ["Bi", "2e", 0.4315, 0.25, 0.8499], ["Bi", "2e", 0.6553, 0.25, 0.5718], ["As", "2e", 0.8092, 0.25, 0.0406], ["S", "2e", 0.0577, 0.25, 0.8986], ["S", "2e", 0.2282, 0.25, 0.2622], ["S", "2e", 0.3945, 0.25, 0.0667], ["S", "2e", 0.4352, 0.25, 0.6079], ["S", "2e", 0.7528, 0.25, 0.2061], ["S", "2e", 0.8723, 0.25, 0.5096]], "relaxed_in": "r²SCAN+rVV10", "starting_structure": "a calculated one from the Alexandria database"}, "ground_state": {"method": "r²SCAN+rVV10", "program": "dft", "energy_above_hull_meV_per_atom": 71, "band_gap_eV": 0.68, "band_gap_with_spin_orbit_eV": 0.6, "magnetic_order": "none"}, "run_times": {"this_property": ["HSE06 single point with band energies (20 atoms, 36 k-points, bands at 3 k-points): 27 s on 32 vCPUs (AMD EPYC).", "HSE06 single point with band energies, 2 runs (20 atoms, bands at 3 k-points): 23 s (15 k-points) and 39 s (18 k-points) on 16 vCPUs (AMD EPYC).", "HSE06+SOC single point with band energies (20 atoms, 18 k-points, bands at 3 k-points): 5.3 min on 16 vCPUs (AMD EPYC).", "Together these used 1.9 vCPU-hours."]}}